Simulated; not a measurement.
{"material": "amorphous Hf₇₉Si₂₁ oxynitride with 7% N", "nominal_atomic_percent": {"Hf": 26.94, "N": 4.61, "O": 61.29, "Si": 7.16}, "how_its_cells_were_made": "The learned potential PET-MAD-S 1.6 cooled 6 melts of about 98 atoms (starting temperature 4100 to 4400 K) at 90 to 97 K/ps, with its pressure corrected to DFT's, to 45% of their starting temperature, and then to 300 K in a few ps. VASP, in r²SCAN+rVV10 without spin, then relaxed each glass's atoms and volume at 0 K. Springs kept the hot anions from pairing. So fast a quench leaves more disorder than a real glass has, and the composition may really crystallise or unmix.", "cell": "Number 5 of 6. One cell's values scatter about the glass's.", "atoms_in_the_cell": {"Hf": 26, "N": 4, "O": 60, "Si": 7}, "structure": {"method": "A learned potential's quench, last relaxed in r²SCAN+rVV10 by our DFT code.", "cubic_cell_side_angstrom": 10.746, "positions_angstrom": {"Hf": [[4.88, 4.69, 2.54], [0.46, 5.97, 5.91], [5.44, 10.65, 2.58], [9.22, 8.79, 9.11], [6.18, 3.75, 9.89], [7.69, 5.62, 4.14], [1.56, 8.63, 7.33], [3.32, 1.32, 5.72], [0.44, 0.89, 9.44], [1.63, 5.16, 2.71], [0.54, 4.13, 9.16], [9.33, 3.23, 1.37], [1.01, 7.39, 10.3], [9.52, 0.18, 6.62], [6.08, 0.8, 7.27], [7.32, 2.29, 4.56], [9.36, 6.77, 1.69], [0.09, 10.33, 1.42], [0.18, 2.44, 4.18], [3.64, 6.22, 8.58], [7.96, 0.61, 10.59], [6.54, 7.22, 9.97], [4.66, 0.85, 10.37], [2.27, 1.89, 2.05], [8.91, 3.28, 7.19], [8.43, 9.45, 3.32]], "N": [[5.95, 6.26, 3.35], [4.46, 8.15, 4.82], [7.86, 1.48, 6.56], [10.38, 8.71, 2.66]], "O": [[7.57, 3.78, 8.44], [6.2, 0.15, 0.76], [4.15, 1.23, 1.6], [8.74, 8.96, 7.02], [10.01, 4.34, 10.61], [9.93, 1.35, 0.39], [8.45, 7.36, 3.46], [1.68, 0.75, 0.45], [0.79, 4.35, 4.63], [8.19, 4.01, 5.41], [2.11, 6.62, 6.81], [4.36, 2.84, 9.81], [9.04, 2.4, 3.35], [4.08, 1.21, 8.07], [7.36, 9.12, 9.89], [9.14, 6.45, 5.9], [2.8, 9.98, 6.08], [0.15, 9.65, 10.2], [7.64, 2.6, 0.39], [6.43, 8.94, 3.3], [3.98, 9.8, 10.41], [1.88, 2.56, 9.35], [0.61, 10.5, 7.68], [9.76, 7.52, 10.62], [9.3, 10.37, 4.78], [5.62, 5.55, 9.14], [2.32, 2.07, 4.18], [2.09, 8.97, 3.68], [2.39, 2.5, 6.9], [2.15, 8.36, 0.89], [0.43, 8.32, 5.57], [8.82, 4.96, 2.52], [5.86, 9.72, 6.64], [3.35, 6.09, 2.8], [5.28, 1.81, 5.69], [0.65, 0.8, 2.9], [6.22, 3.67, 3.68], [10.18, 2.43, 8.61], [9.08, 0.12, 8.89], [4.49, 8.64, 2.04], [7.0, 0.61, 3.49], [3.54, 4.33, 8.01], [3.98, 10.71, 4.01], [0.73, 6.62, 3.9], [1.84, 5.64, 9.64], [4.48, 7.26, 10.53], [10.38, 1.93, 5.98], [0.05, 7.7, 8.3], [7.54, 6.74, 0.74], [2.51, 8.08, 8.97], [6.41, 1.2, 9.25], [8.72, 10.25, 1.48], [3.08, 3.71, 2.09], [0.59, 3.29, 2.15], [4.76, 7.52, 7.51], [7.97, 7.03, 8.38], [10.54, 4.7, 7.4], [0.6, 6.16, 1.32], [6.84, 7.35, 5.91], [5.79, 4.55, 0.88]], "Si": [[3.71, 8.48, 0.55], [3.25, 2.75, 8.35], [8.22, 7.41, 6.81], [5.25, 7.75, 3.32], [3.31, 9.36, 4.64], [5.44, 8.19, 6.24], [0.66, 8.25, 3.93]]}}, "density": {"method": "The volume that VASP's r²SCAN+rVV10 gave after the learned potential's quench.", "known_error": "It was 4% from the measured density (root mean square) in 45 oxide glasses and dense films.", "g_per_cm3": 7.83}, "thermal_conductivity": {"method": "Calculated by the harmonic theory of Allen and Feldman, in r²SCAN+rVV10 without spin, by our plane-wave PAW DFT code. That relaxed the cell's atoms again at its volume, to 0.003 eV/Å, and found its force constants by perturbation theory, at 500 eV and Γ. They were interpolated to 4×4×4 wavevectors, with the long-ranged forces of the Born charges. A mode's diffusivity sums its couplings to the others by the heat flux, and we gave that sum's delta function a Gaussian's standard deviation of 1.2 meV, which is four spacings of the lower half of the modes. The modes have Bose–Einstein statistics, and the structure is frozen at every temperature. Anharmonicity, the long free paths of sound waves, any electrons' heat and a film's interfaces are left out.", "known_error": "It usually reads low, and it failed its check on films. For about 55 bulk oxide glasses at room temperature, it gave a median 0.8 of the measured value, and 0.65 to 1.1 for eight in ten. About a quarter of those were measured as diffusivities, which we multiplied by our own heat capacities. For 19 oxide and nitride films the median was 0.8 too, but that range was 0.5 to 1.6, and it predicted the changes between one laboratory's films no better than assuming none. In–Zn and In–Ga–Zn oxides read 0.45 to 0.75, and no oxide of Hf or Zr could be checked. Other temperatures are nearly unchecked, and the cold values can be much lower still, as Si₃N₄'s was at 100 K.", "at_300_k_w_per_m_k": 0.746, "along_x_y_and_z_at_300_k_w_per_m_k": [0.77, 0.705, 0.764], "by_temperature_w_per_m_k": {"100 K": 0.368, "150 K": 0.502, "200 K": 0.607, "250 K": 0.687, "300 K": 0.746, "400 K": 0.824, "500 K": 0.869, "600 K": 0.896}}, "dielectric_response": {"method": "Perturbation theory in r²SCAN+rVV10 by our DFT code, on a shifted 2×2×2 mesh, with the ions' part from the harmonic modes at Γ. One soft mode can dominate that part in a cell.", "known_error": "These weren't themselves checked against measurements. In 356 oxide cells both constants were a median 2% above those of a method in VASP, whose static constant erred by about 25% against measured oxides. That one was 1.6 to 1.8 times too high for five of nine films with much La or Zr, and only 0.4 to 0.6 of the four highest measured constants, those of Nb₂O₅, SrTa₂O₆, LaLuO₃ and a bismuth borate.", "electronic_dielectric_constant": 3.98, "static_dielectric_constant": 15.1, "mean_born_charges_e": {"Hf": 4.84, "N": -2.72, "O": -2.34, "Si": 3.67}}, "run_times": ["r²SCAN+rVV10 relaxation, perturbation theory with a field and Allen–Feldman sums in our DFT code (97 atoms): 737 s on 16 vCPUs (AMD EPYC)."]}